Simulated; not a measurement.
{"formula": "Zn2Sn2As3P", "space_group": "C2", "property": "Seebeck coefficient against doping and temperature", "of": {"carriers": "electrons"}, "method": {"name": "Boltzmann equation at a constant relaxation time, on HSE06's bands with spin–orbit coupling, as our own script fitted them to its levels and r²SCAN's", "program": "The DFT code and BoltzTraP2 26.3.1", "known_error": "In our tests on 16 doped crystals with gaps under 1 eV in r²SCAN, it missed 66 measured coefficients by 20 μV/K in the median, and nine in ten by under 70."}, "notes": ["BoltzTraP2 interpolated the bands from 449 k-points that symmetry leaves distinct, and misses further points near the edges by about 2 meV.", "Each mass is that of one parabolic band with as many electrons and the same conductivity or Seebeck coefficient.", "The values without an axis are for grains of all orientations side by side. In so low a symmetry the axes are the conductivity's principal ones, which are found anew at each doping and temperature.", "While one sign of carrier conducts, the coefficient depends on how the relaxation time changes with energy, and not on its length. The second set of values has scattering in proportion to the density of states, which in doped crystals missed measurements by more, nearly always falling short, and sometimes had the wrong sign.", "Doping only moves the Fermi level in the static crystal's bands, which is crude at 10²¹ per cm³. Phonon drag and polarons are left out, and whether the crystal can be so doped or so heated isn't calculated."], "caution": "Some of these results are doubtful; see the notes after them.", "values": {"net_doping_per_cm3": [1e+18, 1e+19, 1e+20, 1e+21], "seebeck_coefficient_microvolt_per_K": {"300 K": [-160, -50, -69, null], "600 K": [-251, -111, -121, null], "900 K": [-345, -199, -168, null]}, "seebeck_coefficient_with_scattering_by_density_of_states_microvolt_per_K": {"300 K": [-111, -16, 44, null], "600 K": [-184, -38, 58, null], "900 K": [-243, -75, 37, null]}, "seebeck_coefficient_by_axis_microvolt_per_K": {"best conducting": {"300 K": [-160, -50, -68, null], "600 K": [-251, -111, -121, null], "900 K": [-345, -198, -170, null]}, "second": {"300 K": [-160, -50, -69, null], "600 K": [-251, -112, -121, null], "900 K": [-346, -200, -169, null]}, "third": {"300 K": [-160, -49, -71, null], "600 K": [-250, -111, -122, null], "900 K": [-345, -198, -166, null]}}, "conductivity_over_relaxation_time_1e18_per_ohm_m_s": {"300 K": [0.37, 2.8, 16, null], "600 K": [0.33, 2.6, 15, null], "900 K": [0.27, 2.2, 14, null]}, "conductivity_over_relaxation_time_by_axis_1e18_per_ohm_m_s": {"best conducting": {"300 K": [0.4, 3.0, 16, null], "600 K": [0.35, 2.8, 16, null], "900 K": [0.29, 2.4, 15, null]}, "second": {"300 K": [0.38, 2.9, 16, null], "600 K": [0.34, 2.7, 16, null], "900 K": [0.28, 2.3, 14, null]}, "third": {"300 K": [0.34, 2.6, 14, null], "600 K": [0.3, 2.4, 14, null], "900 K": [0.24, 2.0, 13, null]}}, "undoped_seebeck_coefficient_microvolt_per_K": {"600 K": -541, "900 K": -347}, "undoped_seebeck_coefficient_with_scattering_by_density_of_states_microvolt_per_K": {"600 K": -790, "900 K": -521}, "undoped_seebeck_coefficient_by_axis_microvolt_per_K": {"best conducting": {"600 K": -478, "900 K": -311}, "second": {"600 K": -549, "900 K": -351}, "third": {"600 K": -613, "900 K": -387}}, "undoped_conductivity_over_relaxation_time_1e18_per_ohm_m_s": {"600 K": 0.00027, "900 K": 0.011}, "undoped_conductivity_over_relaxation_time_by_axis_1e18_per_ohm_m_s": {"best conducting": {"600 K": 0.0003, "900 K": 0.012}, "second": {"600 K": 0.00028, "900 K": 0.012}, "third": {"600 K": 0.00024, "900 K": 0.0099}}, "undoped_carriers_of_each_sign_per_cm3": {"600 K": 670000000000000.0, "900 K": 3.3e+16}, "fermi_level_above_the_conduction_band_bottom_eV": {"300 K": [0.04, 0.21, 0.48, null], "600 K": [-0.01, 0.19, 0.45, null], "900 K": [-0.09, 0.13, 0.4, null]}, "conductivity_mass_in_electron_masses": {"300 K": [0.075, 0.1, 0.18, null], "600 K": [0.086, 0.11, 0.19, null], "900 K": [0.11, 0.13, 0.2, null]}, "seebeck_mass_in_electron_masses": {"300 K": [0.067, 0.078, 0.51, null], "600 K": [0.074, 0.095, 0.49, null], "900 K": [0.11, 0.15, 0.52, null]}, "highest_power_factor_over_relaxation_time_1e10_W_per_m_K2_s": {"300 K": 8.8, "600 K": 30, "900 K": 61}, "doping_at_that_power_factor_per_cm3": {"300 K": 1e+20, "600 K": 2e+20, "900 K": 2e+20}, "seebeck_coefficient_at_that_power_factor_microvolt_per_K": {"300 K": -67, "600 K": -114, "900 K": -147}, "with_a_coefficient_of_at_least_100_microvolt_per_K": {"highest_power_factor_over_relaxation_time_1e10_W_per_m_K2_s": {"300 K": 0.97}, "doping_at_that_power_factor_per_cm3": {"300 K": 1e+18}, "seebeck_coefficient_at_that_power_factor_microvolt_per_K": {"300 K": -136}}, "gap_of_these_bands_eV": 0.95}, "structure": {"cell": {"a": 12.968, "b": 5.792, "c": 5.775, "beta": 116.44}, "sites": [["Zn", "4c", 0.1206, 0, 0.8604], ["Sn", "4c", 0.1244, 0.4877, 0.3776], ["As", "2a", 0, 0.7662, 0], ["As", "4c", 0.2499, 0.7416, 0.7769], ["P", "2b", 0, 0.2252, 0.5]], "relaxed_in": "r²SCAN+rVV10", "starting_structure": "a calculated one from the Open Quantum Materials Database"}, "ground_state": {"method": "r²SCAN+rVV10", "program": "dft", "energy_above_hull_meV_per_atom": 2, "magnetic_order": "none"}, "notes_on_the_results": {"notes": ["The bands are r²SCAN's, corrected by a fit to HSE06's own levels at 52 k-points. Near the edges the fit misses a point that is left out of it by about 2 meV, on average.", "The bands have a gap of 0.95 eV, against a gap of 0.53 eV in r²SCAN with spin–orbit coupling. HSE06 was made self-consistent on a thin k-mesh, which can widen a narrow gap by about 0.05 eV.", "Within 0.3 eV of their bottom, the conduction bands have minima at Γ (one valley).", "The undoped values hang on the gap, and the coefficient above all on the assumption that electrons and holes have the same relaxation time. At 600 and 900 K they hold only for a perfect crystal, since a real one's defects can outnumber so few carriers. At 600 K the coefficient can be tens of μV/K off, since the sums count no state over 18 kT from the Fermi level. At 300 K the gap is too wide for the sums to give them.", "A null Seebeck coefficient at one doping is where the Fermi level would lie over 0.5 eV beyond the gap, which wasn't calculated.", "The highest power factor is sought among the dopings of 10¹⁷ to 10²¹ per cm³ that give the coefficient the carriers' own sign, and leave the Fermi level within 0.5 eV of the gap. At 300, 600 and 900 K it is still rising at one of those limits. At 300 K its coefficient is under 100 μV/K in size, so the carriers' own conduction of heat would leave a poor thermoelectric.", "The remaining notes are on the crystal's structure and ground state.", "At its size, the gap in r²SCAN+rVV10 is typically 20 to 40% too narrow, by our tests, and can be under half the real one."]}, "run_times": {"this_property": ["r²SCAN single point, 2 runs (8 atoms): 11 s (48 k-points) and 22 s (200 k-points) on 4 vCPUs (AMD EPYC).", "r²SCAN single point with band energies (8 atoms, 135 k-points, bands at 172 k-points): 15 s on 16 vCPUs (AMD EPYC).", "r²SCAN single point with band energies (8 atoms, 135 k-points, bands at 5 k-points): 19 s on 4 vCPUs (AMD EPYC).", "r²SCAN+SOC single point with band energies, 10 runs (8 atoms, 96 k-points): from 10 s (bands at 7 k-points) to 42 s (bands at 95 k-points) on 16 vCPUs, summing to 4.2 min.", "Gaussian-process model of a hybrid's correction to the bands, 3 runs: 2 to 3 s each on 4 vCPUs (AMD EPYC), summing to 7 s.", "HSE06+SOC single point with band energies, 2 runs (8 atoms, 16 k-points, light settings): 2.1 min (bands at 20 k-points) and 2.5 min (bands at 25 k-points) on 16 vCPUs.", "BoltzTraP2, band interpolation and Boltzmann transport (8 atoms, 14 bands, 449 irreducible k-points): 37 s on 4 vCPUs (AMD EPYC).", "BoltzTraP2, band interpolation and search for valleys (8 atoms, 14 bands, 449 irreducible k-points): 28 s on 4 vCPUs (AMD EPYC).", "Together these used 2.5 vCPU-hours."]}}